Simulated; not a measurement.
{"property": "capture of carriers at a defect's level", "host": "bixbyite Y₂O₃", "formula": "Y2O3", "space_group": "Ia-3", "defect": "Ni on a site of Y", "symbol": "Ni_Y", "level": "(-1/-2)", "lies_on": "site 1 of Y's 2 kinds (6 O at a mean 2.28 Å in the crystal)", "method": "Every value is calculated by DFT, and not measured, in our plane-wave PAW DFT code. Each is under its method's name: the screened hybrid HSE06; DD-r²SCAN, which is r²SCAN with a share of 1/ε∞ = 0.267 of unscreened exact exchange; the middle-range hybrid HISS; or plain r²SCAN, whose gap is too narrow. The cell has 160 sites, on r²SCAN's lattice, with one mean-value k-point and smooth cutoffs centred on 510 eV (HSE06 and HISS) and 540 eV (DD-r²SCAN and r²SCAN). Each charge's start came from a search of many sites, shapes and spins in r²SCAN and HSE06. HSE06 relaxed those starts. To find two states that a downhill path joins, one charge's structure is then given the other charge and relaxed. Each method relaxed both states at those spins, and followed each along the line through the minima, with closed shells kept unpolarised. Lower electronic states were searched for at both minima's structures, and not at the other points. The points take a looser SCF tolerance than the default, which moved a test's energy by under 0.2 meV. Where the carrier leaves its orbital on the defect, the difference of the two curves is extended as a straight line. Levels have Kumagai and Oba's correction (Phys. Rev. B 89, 195205), and count from that method's own band edges. The ions beyond the cell are added, as a second vibration that a point charge displaces, to the relaxation energies, Huang–Rhys factors, light, barriers and cross-sections. Cross-sections follow Alkauskas, Yan and Van de Walle (Phys. Rev. B 90, 075202), on each method's anharmonic curves. All take HSE06's electron–phonon coupling with the bands within 26 meV of the edge, uncorrected for the cell's charge, and a point charge's Sommerfeld factor at HSE06's harmonic mean mass. That analysis is by our own code. There is no spin–orbit coupling, dispersion term, vibrational entropy or narrowing of the gap by vibrations.", "lab_check": {"result": "This kind missed most of the marks that were set before it was compared with measurements. Only its levels passed. The figures are HSE06's, mostly for Si, Ge and GaN, and no gate oxide or silicon nitride was checked.", "levels": "Passed in HSE06 and DD-r²SCAN, and missed in the other two. 55 of 57 were found, and missed by 0.13 eV on average (10% of the gap), and by up to 0.67. DD-r²SCAN's missed by 0.13, HISS's by 0.18 and r²SCAN's by 0.28. Differences within a host missed by 0.14 eV, which is 90% of their mean size, though those over 0.2 eV had the right sign in 93% of pairs. The only three in oxides (Ga₂O₃ and ZnO) were all about 0.4 eV too shallow (34 to 71% of their depth). HSE06's gaps of GaN and AlN are 8% too narrow, and the other hybrids' 5 to 16% too wide. Oxides' gaps may be further off.", "relaxation_energies": "Missed. 20 were too large by 0.17 eV on average (53% of the measured mean), as an offset and not a factor, and the other hybrids' were larger still. In GaN about 0.07 eV of that comes from how the measured ones are defined. Changes within a host were good to 28%, and those over 0.1 eV had the right sign in 96% of pairs. Ten phonon energies were 37% too low, largely as they leave out the ions beyond the cell.", "light": "Missed. All 16 energies were too low, by 0.45 eV on average (17%; DD-r²SCAN's missed by 12% and HISS's by 11%) and by up to 1.3 in ZnO, though changes over 0.2 eV within a host all had the right sign. Ten widths in GaN were within 11% on average, but their order was unreliable.", "cross_sections": "Missed badly. 30 of 44 got a value. The 16 that release under three times their relaxation energy were off by a median factor of 10, and by up to 10⁵. The other 14 were off by a median factor of about 6,000, and by up to 10¹⁰ or more, nearly all too low, as were all 7 at attractive centres.", "barriers": "Missed. The cross-sections' own had a value for only 11, which missed by 0.02 eV on average, or as much as their size. Of the 16 classical barriers on the curves, 8 were under 0.1 eV, and the rest were 0.12 to 2.3 eV. So a high barrier or a small cross-section here doesn't show that the real capture is slow."}, "known_error": "A random sample, of 69 levels of 25 defects, was repeated in HSE06 in a cell about twice as large, at one k-point. In gaps over 2 eV the levels moved by 0.3% of the gap on average, the relaxation energies by 1.5% of their mean and the barriers by 5% of theirs. In narrower gaps those were 1.3%, 7% and 27%, the last mostly in a few cases. Cross-sections typically moved under twofold, but at worst by over 10⁵ (in Ge). By the later, fuller set of those repeats, about one in nine distances between the minima, and one in seven Huang–Rhys factors, moved by 10% or more. Searching 26 crossings in all coordinates changed their barriers by about 20% of their mean, and lowered 5 by over 0.1 eV. In a small cell, VASP's HSE06 repeated 172 sums of the two relaxation energies to 0.3% of their mean in the wider gaps, and to 0.5% in the narrower. In one more it ended in another electronic state, and was 55% higher. A barrier that rests on an extended curve is rough. Searching 47 defects again, with three times the random moves, found a state that was over 0.1 eV lower at 5 of their 154 stable charges (3%), all in oxides.", "definitions": "Q is the mass-weighted distance along the straight line from the higher charge's minimum (x = 0) to the lower's (x = 1). A charge's relaxation energy is its energy at the other's structure above its own minimum. Its phonon energy is from the cell's curvature along Q about that minimum, and its Huang–Rhys factor counts the phonons in its relaxation. A barrier on the curves is the least classical energy at which the two states meet, with the carrier at its band's edge. Tunnelling or a crossing off the line can make a real activation energy far lower, and a repulsive centre's field adds to it. Marcus's is (released − λ)²/4λ, for the mean relaxation energy λ, where the two are within twofold. A capture is inverted if it releases more than the final charge's relaxation energy. Light's energies are vertical ones, between the level and that band's edge. They're given where they lie in the gap and both charges keep the carrier on the defect, and don't show that it glows. A width is at half height, for a Gaussian. It takes one vibration along the line for all those in the cell, and so is narrower than they would give wherever soft and stiff ones both take part. A cross-section is for direct capture by many phonons alone, into one final structure, and is the coefficient over √(3kT/m), with the density-of-states mass. It leaves out capture through excited or hydrogen-like states, other vibrations, Auger capture and light, so a real one can be far larger. The carrier is taken to be in its band, though many oxides trap holes by themselves. A host's atom between the sites, with an empty site beside it, has sometimes just swung aside by about 1 Å, with its bonds whole. A small v is a vacancy.", "notes_with_values_in_HSE06_unless_they_name_another_method": ["In this host HSE06 traps a hole with no defect, about 0.13 eV from its band's edge. So a defect binds one only by as much as its level is deeper than that.", "Some of these results are doubtful; see the notes after them."], "band_gap_eV": {"HSE06": 5.66, "DD-r²SCAN": 6.82, "HISS": 6.42, "r²SCAN": 4.67}, "level_above_valence_band_eV": {"HSE06": 4.79, "DD-r²SCAN": 5.99, "HISS": 5.43, "r²SCAN": 4.06}, "distance_between_the_minima_u½Å": {"HSE06": 8.23, "DD-r²SCAN": 8.3, "HISS": 8.12, "r²SCAN": 8.51}, "longest_move_of_an_atom_Å": {"HSE06": 0.97, "DD-r²SCAN": 0.97, "HISS": 0.95, "r²SCAN": 1.0}, "part_of_each_relaxation_energy_from_ions_beyond_the_cell_eV": 0.29, "states": [{"charge": -1, "net_spin_μB": 2, "structure_in_HSE06": "One Ni lies on a 6-fold site of Y, with 6 O at 2.24 Å.", "relaxation_energy_eV": {"HSE06": 1.89, "DD-r²SCAN": 2.09, "HISS": 1.96, "r²SCAN": 1.94}, "phonon_energy_meV": {"HSE06": 21, "DD-r²SCAN": 22, "HISS": 22, "r²SCAN": 21}, "Huang_Rhys_factor": {"HSE06": 80.0, "DD-r²SCAN": 87.0, "HISS": 81.0, "r²SCAN": 83.0}}, {"charge": -2, "net_spin_μB": 1, "structure_in_HSE06": "One Ni lies 0.97 Å from a 6-fold site of Y, with 3 O at 2.05 to 2.06 Å.", "relaxation_is_a_rough_one_from_an_extended_curve_in": "HSE06, DD-r²SCAN and r²SCAN", "relaxation_energy_eV": {"HSE06": 1.75, "DD-r²SCAN": 1.84, "HISS": 1.84, "r²SCAN": 1.6}, "phonon_energy_meV": {"HSE06": 19, "DD-r²SCAN": 20, "HISS": 19, "r²SCAN": 19}, "Huang_Rhys_factor": {"HSE06": 81.0, "DD-r²SCAN": 83.0, "HISS": 86.0, "r²SCAN": 71.0}}], "electron_capture": {"reaction": "Ni_Y(-1) + e⁻ → Ni_Y(-2)", "centre": "repulsive", "energy_released_eV": {"HSE06": 0.87, "DD-r²SCAN": 0.83, "HISS": 0.99, "r²SCAN": 0.61}, "barrier_rests_on_an_extended_curve_in": "r²SCAN", "Marcus's_barrier_eV": {"HSE06": 0.12, "DD-r²SCAN": 0.17, "HISS": 0.11, "r²SCAN": 0.19}, "absorbed_light_that_frees_the_carrier_eV": {"HSE06": 2.75, "DD-r²SCAN": 2.92, "HISS": 2.95, "r²SCAN": 2.55}, "doubts_on_the_cross_section": "The coupling along the line is very weak, as it is where symmetry forbids it, so other vibrations, or a band just past the edge, may carry the capture.", "direct_multiphonon_cross_section_at_300_K_cm²": {"HSE06": 1.5e-22, "DD-r²SCAN": 1.6e-23, "HISS": 4.7e-22, "r²SCAN": 3.8e-24}, "its_range_among_the_hybrids_in_decades": 1.5, "in_HSE06": {"coupling_eV_per_u½Å": 0.0004, "coupling_taken_at": "Ni_Y(-2)", "Sommerfeld_factor_at_300_K": 0.015, "coefficient_at_300_K_cm³_per_s": 2.4e-15, "cross_section_cm²": {"150 K": "under 1e-24", "450 K": 2e-21}, "its_activation_energy_near_300_K_eV": 0.19}}, "hole_capture": {"reaction": "Ni_Y(-2) + h⁺ → Ni_Y(-1)", "centre": "attractive", "energy_released_eV": {"HSE06": 4.79, "DD-r²SCAN": 5.99, "HISS": 5.43, "r²SCAN": 4.06}, "barrier_rests_on_an_extended_curve_in": "HSE06, DD-r²SCAN, HISS and r²SCAN", "barrier_on_the_curves_eV": {"DD-r²SCAN": "over 2.5", "HISS": "over 2.5"}, "Marcus's_barrier_eV": {"HSE06": 1.22, "DD-r²SCAN": 2.05, "HISS": 1.64, "r²SCAN": 0.74}, "emitted_light_eV": {"HSE06": 2.9, "DD-r²SCAN": 3.9, "HISS": 3.47, "r²SCAN": 2.12}, "its_width_at_0_K_eV": {"HSE06": 0.45, "DD-r²SCAN": 0.47, "HISS": 0.46, "r²SCAN": 0.45}, "doubts_on_the_cross_section": "An attractive centre often captures much faster through its hydrogen-like states.", "direct_multiphonon_cross_section_at_300_K_cm²": {"HSE06": "under 1e-24", "DD-r²SCAN": "under 1e-24", "HISS": "under 1e-24", "r²SCAN": "under 1e-24"}, "in_HSE06": {"coupling_eV_per_u½Å": 0.013, "coupling_taken_at": "Ni_Y(-2)", "Sommerfeld_factor_at_300_K": 40.0}}, "agreement_between_methods": {"the_level_lies": {"in the gap's upper half": "HSE06, DD-r²SCAN, HISS and r²SCAN"}, "the_lower_barrier_on_the_curves_is": {"the electron's": "HSE06, DD-r²SCAN, HISS and r²SCAN"}, "the_electron's_capture_is": {"not inverted": "HSE06, DD-r²SCAN, HISS and r²SCAN"}, "the_hole's_capture_is": {"inverted": "HSE06, DD-r²SCAN, HISS and r²SCAN"}, "range_of_λ_among_the_hybrids_as_percent_of_its_mean": 8}, "atoms_in_HSE06": {"orbital_that_takes_the_carrier": "By Löwdin's projections at x = 0.44 and one k-point, which can make like atoms differ, it has 86% on Ni1 (mostly d), and 0% on the half of the atoms that is furthest from the defect.", "bonds_and_near_distances_that_change_most_Å_from_-1_to_-2": ["O6–Ni1 2.242 → 3.218", "O5–Ni1 2.241 → 3.212", "O4–Ni1 2.241 → 3.149", "O1–Ni1 2.240 → 2.045", "O2–Ni1 2.241 → 2.048", "O3–Ni1 2.241 → 2.060"], "columns": "atom | place at x = 0, in Å from the defect's middle | move to x = 1, in Å | moments at x = 0 and 1, in μB | Bader charges likewise", "nearest_atoms": ["Ni1 | 0.00 0.00 0.00 | -0.55 -0.58 -0.54 | 1.75 1.02 | 1.33 0.67", "O1 | -1.46 -1.37 1.00 | -0.07 -0.01 0.06 | 0.04 0.01 | -1.45 -1.44", "O2 | 1.00 -1.46 -1.37 | 0.06 -0.04 -0.03 | 0.04 0.01 | -1.45 -1.44", "O3 | -1.37 1.00 -1.46 | -0.01 0.04 -0.04 | 0.04 0.01 | -1.45 -1.44", "O4 | 1.37 -1.00 1.46 | 0.17 -0.25 0.25 | 0.04 0.00 | -1.45 -1.45", "O5 | -1.00 1.46 1.37 | -0.26 0.27 0.20 | 0.04 0.00 | -1.45 -1.45", "O6 | 1.46 1.37 -1.00 | 0.28 0.19 -0.26 | 0.04 0.00 | -1.45 -1.45"]}, "curves_in_HSE06": {"columns": "x | Q in u½Å | the cell's energy in eV above its own minimum, of Ni_Y(-1) | of Ni_Y(-2). Brackets mark a point that the curve leaves out, as one charge's electrons are changing their state there or before it, and a dash one that wasn't obtained.", "points": ["-0.64 | -5.29 | 2.622 | (3.920)", "-0.50 | -4.13 | 1.435 | (2.748)", "-0.36 | -2.95 | 0.643 | (1.970)", "-0.22 | -1.83 | 0.215 | (1.551)", "0.00 | 0.00 | 0.000 | (1.335)", "0.11 | 0.91 | 0.038 | 1.205", "0.22 | 1.83 | 0.133 | 0.999", "0.33 | 2.74 | 0.266 | 0.805", "0.44 | 3.66 | 0.425 | 0.618", "0.56 | 4.57 | 0.603 | 0.436", "0.67 | 5.49 | 0.801 | 0.268", "0.78 | 6.40 | 1.026 | 0.128", "0.89 | 7.32 | 1.286 | 0.034", "1.00 | 8.23 | 1.595 | 0.000", "1.23 | 10.11 | (2.378) | 0.165", "1.43 | 11.77 | – | 0.613", "1.64 | 13.52 | – | 1.391", "1.88 | 15.47 | – | 2.553"]}, "host_crystal": {"primitive_cell_Å": ["5.3045 5.3045 5.3045", "5.3045 -5.3045 -5.3045", "-5.3045 5.3045 -5.3045"], "supercell_matrix": [[-1, 1, 0], [0, -1, 1], [1, 2, 1]], "nearest_image_Å": 15, "means_over_directions_in_r²SCAN": {"optical_permittivity": 3.75, "static_permittivity": 12.8, "mean_longitudinal_optical_phonon_meV": 74}, "masses_of_one_band_and_valley_in_HSE06": {"electron": {"density_of_states": 0.52, "harmonic_mean": 0.52}, "hole": {"density_of_states": 2.9, "harmonic_mean": 2.5}}}, "notes_on_the_results": {"notes_with_values_in_HSE06_unless_they_name_another_method": ["This Ni_Y(-2) lies 0.17 eV above the lowest that was found at that charge, which lies on site 2 of Y's 2 kinds (6 O at a mean 2.28 Å in the crystal). The level between the two charges' lowest states, which needs a change of site, is at 4.63 eV from the valence band's edge.", "At the other charge's structure Ni_Y(-2) has a lower electronic state than the one whose values are given: by 0.05 eV in HISS (net spin 3 μB).", "In HSE06, DD-r²SCAN, HISS and r²SCAN a second electron changes its orbital between the two states, so a real capture probably passes through an excited state.", "In HSE06, DD-r²SCAN, HISS and r²SCAN an atom moves by over 0.6 Å, so one straight vibration describes the change only roughly."]}, "run_times": ["HSE06 relaxation and search for lower electronic states in our DFT code, 4 runs (160 atoms): 36 to 105 s each on one H100.", "HSE06 in our DFT code: both charges' relaxations, the points of both curves, and the searches for lower electronic states (160 atoms): 535 s on one H100.", "HSE06 relaxation of the perfect supercell, and band edges in the primitive cell, in our DFT code (160 atoms): 20 s on one H200.", "HSE06 electron–phonon couplings with the band edges in our DFT code (160 atoms): 280 s on one H100.", "DD-r²SCAN in our DFT code: both charges' relaxations, the points of both curves, and the searches for lower electronic states (160 atoms): 741 s on one H100.", "DD-r²SCAN relaxation of the perfect supercell, and band edges in the primitive cell, in our DFT code (160 atoms): 20 s on one H200.", "HISS in our DFT code: both charges' relaxations, the points of both curves, and the searches for lower electronic states (160 atoms): 699 s on one H100.", "HISS relaxation of the perfect supercell, and band edges in the primitive cell, in our DFT code (160 atoms): 37 s on one H200.", "r²SCAN in our DFT code: both charges' relaxations, the points of both curves, and the searches for lower electronic states (160 atoms): 3,160 s on 32 vCPUs (AMD EPYC 9755).", "r²SCAN relaxation of the perfect supercell, and band edges in the primitive cell, in our DFT code (160 atoms): 18 s on 32 vCPUs (AMD EPYC)."]}